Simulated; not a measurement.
{"formula": "Rb3CuMn2Br9", "space_group": "P-3m1", "property": "Bader charges", "method": {"name": "r²SCAN+U+rVV10 (U = 1.7 eV on Mn), with Bader's analysis of the density", "program": "our DFT code", "known_error": "In our tests on over 100 crystals, our DFT code's and VASP's mean charges of an element differed by 0.01 e in the median, and by about 0.3 e at most, in perchlorates, where our DFT code's match a calculation with all the electrons."}, "notes": ["Sites are numbered by element in the order of the structure's list, and are given only where an element's atoms differ by 0.05 e or more.", "A Bader charge is not an oxidation state: in a salt it's usually smaller, and in an alloy it also counts how the atoms share the space.", "Our own script averages the atoms' charges, and gives any maximum of the density on a bond between two like atoms of a non-metal or metalloid to those atoms.", "Electrons between the atoms, as in an electride, count as an atom's unless the density has a maximum there.", "The remaining notes are on the crystal's structure and ground state.", "r²SCAN binds monovalent Cu in halides too weakly against divalent Cu and the metal, by 0.3 to 0.5 eV for each Cu atom in our tests against measurement. So it makes the real CuCl, CuBr and CuI unstable, and halides with less Cu too stable.", "r²SCAN+U+rVV10 can choose the wrong magnetic order, or give one to a crystal that really has none."], "caution": "The crystal's structure or ground state is in some doubt; see the notes after the results.", "structure": {"cell": {"a": 7.409, "c": 9.082}, "sites": [["Rb", "1a", 0, 0, 0], ["Rb", "2d", "1/3", "2/3", 0.3355], ["Cu", "1b", 0, 0, 0.5], ["Mn", "2d", "1/3", "2/3", 0.8257], ["Br", "3e", 0.5, 0, 0], ["Br", "6i", 0.1645, 0.8355, 0.6638]], "relaxed_in": "r²SCAN+U+rVV10 (U = 1.7 eV on Mn)", "starting_structure": "a calculated one from the Alexandria database"}, "values": {"mean_charges_e": {"Rb": 0.87, "Cu": 0.81, "Mn": 1.37, "Br": -0.68}, "charges_of_unlike_sites_e": {"Br1": -0.72, "Br2": -0.66}, "mean_basin_volumes_Å3": {"Rb": 28.3, "Cu": 11.7, "Mn": 11.7, "Br": 34.6}}, "ground_state": {"method": "r²SCAN+U+rVV10", "program": "our DFT code", "energy_above_hull_meV_per_atom": 24, "magnetic_order": "ferrimagnetic"}, "notes_on_the_results": {"notes": ["The remaining notes are on the crystal's structure and ground state.", "The Mn ions lie on a symmetry axis and, by a rough count from the net moment, may have their d level partly filled, and no run started from a Jahn–Teller distortion that alternates from ion to ion. So r²SCAN+U+rVV10 could have missed a gap that needs such a distortion, or an order of the orbitals or charges.", "The ground state's Fermi level lies about 0.5 eV below a gap of about 1.4 eV, with 1 hole between them for every 15 atoms.", "The crystal comes out as a metal with its U, which suits insulators: a U favours moments, and an order of charges or orbitals that would open a gap can be missed."]}, "run_times": {"this_property": ["Our DFT code, r²SCAN+U+rVV10 single point with Bader charges (15 atoms, 288 k-points, spin-polarised): 87 s on 16 vCPUs (Intel Xeon)."]}}